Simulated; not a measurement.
{"formula": "CrMn2Si6", "space_group": "C222", "property": "a calculation that gave no result", "of": {"calculation": "a fit to the energies of spin orders", "settings": {"transition": "Néel"}}, "method": {"name": "a fit to the energies of spin orders, for the crystal as relaxed in r²SCAN", "program": "The DFT code for the ground state"}, "notes": ["The remaining notes are on the crystal's structure and ground state.", "r²SCAN puts the magnetic metals Cr, Fe and Co too low in energy beside many of their compounds, so one that has been made can seem unstable, most of all where that element is among its competing phases.", "r²SCAN can choose the wrong magnetic order, or give one to a crystal that really has none."], "caution": "Some of these results are doubtful; see the notes after them.", "structure": {"cell": {"a": 4.373, "b": 7.481, "c": 6.381}, "sites": [["Cr", "2a", 0, 0, 0], ["Mn", "4k", 0.25, 0.25, 0.6753], ["Si", "4g", 0, 0.3338, 0], ["Si", "8l", 0.25, 0.0843, 0.3346]], "relaxed_in": "r²SCAN", "starting_structure": "a calculated one from the Alexandria database"}, "ground_state": {"method": "r²SCAN", "program": "dft", "energy_above_hull_meV_per_atom": 82, "magnetic_order": "antiferromagnetic"}, "notes_on_the_results": {"notes": ["Those differ slightly, which adds to the error of any difference between the runs, and can by itself fail a check.", "The calculation in r²SCAN gave no ordering temperature. The couplings were to be fitted to the energies of collinear orders. 15 runs were made, in cells of up to 18 atoms, of which 4 are left out, for moments that changed their sizes or directions. The k-meshes have 90 to 180 points. That leaves too few to fix the couplings, so there are no values. Spins that turn over or change size with their order don't follow a Heisenberg model.", "The remaining notes are on the crystal's structure and ground state.", "Calculated moments can open a gap as narrow as this crystal's in one that is really a metal, as r²SCAN's do in TaSe₂, though a real gap may also be wider."]}, "run_times": {"this_calculation": ["r²SCAN single point, 13 runs (spin-polarised): from 10 s (9 atoms, 180 k-points) to 77 s (18 atoms, 96 k-points) on 4 vCPUs, summing to 7.9 min.", "r²SCAN single point, 3 runs (18 atoms, 90 k-points, spin-polarised): 13 to 21 s each on 16 vCPUs, summing to 52 s.", "r²SCAN single point (18 atoms, 90 k-points, spin-polarised): 29 s on 16 vCPUs (AMD EPYC).", "Together these used 53 vCPU-minutes."]}}